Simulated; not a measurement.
{"formula": "Sc2ZrAg", "space_group": "Imm2", "property": "optical response and colour of a metal", "method": {"name": "r²SCAN", "program": "dft", "known_error": "In our tests on 21 metals, its reflectance near 633 nm missed the measured one by 4 percentage points in the median, but by 19 to 28 in copper, TiN and AuAl₂, and in an earlier test by 38 in VN."}, "notes": ["The spectrum is that of independent particles, without local fields or spin–orbit coupling. The free electrons' damping isn't calculated, but taken as 0.1 eV. The transitions between bands are smeared by 0.1 eV, and their lifetimes, which would smooth peaks and dips, are left out.", "A reflectance is a flat surface's at normal incidence, and the colour is that of its mirror reflection in daylight. They and ε are means over polarisations. The film is free-standing and has that mean ε, and the sunlight is AM1.5G. The sphere is far smaller than the wavelength, and a value for a range is a mean over photon energy.", "r²SCAN puts the filled d bands of Ag too high, so any transitions from them begin too low, in a true metal by some tenths of an eV.", "The lowest plasmon is taken as the first energy at which ε₁ rises through zero with an ε₂ under 2, or under 5 if that zero is sharp. The strongest peak of energy loss can lie far higher."], "caution": "The crystal's structure or ground state is in some doubt; see the notes after the results.", "values": {"unscreened_plasma_energy_of_free_electrons_eV": 2.67, "least_unscreened_plasma_energy_over_polarisations_eV": 1.9, "polarisation_of_plasmon_and_onset": "along a", "lowest_plasmon_eV": 4.94, "interband_onset_eV": null, "width_of_clear_window_above_plasmon_eV": 0.0, "reflectance_percent": {"450 nm": 56, "550 nm": 55, "633 nm": 56, "650 nm": 56}, "permittivity_at_633_nm": {"ε1": -2.4, "ε2": 21}, "interband_ε2": {"0.5 eV": 99, "0.75 eV": 59, "1 eV": 37, "1.25 eV": 24, "1.5 eV": 20, "2 eV": 20, "3 eV": 9.5, "5 eV": 4.3}, "plasmonic_quality_−ε1/ε2_at_633_nm": 0.11, "colour_CIELAB": {"L*": 79, "a*": 0, "b*": 0, "C*": 0}, "sunlight_absorbed_by_an_opaque_piece_percent": 41, "daylight_through_a_10_nm_film_percent": 25, "width_of_hyperbolic_range_eV": 0.0, "absorption_of_a_small_sphere_in_water_um2_per_um3": {"400 to 700 nm": 19, "700 to 1350 nm": 6.2}, "mean_interband_ε2_from_800_to_2500_nm": 43}, "structure": {"cell": {"a": 3.43, "b": 4.894, "c": 10.416}, "sites": [["Sc", "2a", 0, 0, 0], ["Sc", "2b", 0, 0.5, 0.2218], ["Zr", "2a", 0, 0, 0.4516], ["Ag", "2b", 0, 0.5, 0.7197]], "relaxed_in": "r²SCAN", "starting_structure": "a calculated one from the Alexandria database"}, "ground_state": {"method": "r²SCAN", "program": "dft", "energy_above_hull_meV_per_atom": 101, "magnetic_order": "none"}, "notes_on_the_results": {"notes": ["The free electrons' plasma energy is 2.67 eV (3.3 along a, 2.6 along b and 1.9 along c). The plasmon is given for light polarised along a, where the crystal conducts best. That polarisation's ε₁ first rises through zero at 1.38 eV, but with an ε₂ of 16 that is too damped to count as a plasmon. The lowest zero that is sharp, or has little loss, is the plasmon at 4.94 eV. By axis, the lowest plasmons are: 4.94 eV (a zero at 1.38 eV is too damped) along a, none under 8 eV (a zero at 0.25 eV is too damped) along b and 7.22 eV (a zero at 0.11 eV is too damped) along c.", "Up to 8 eV, the mean ε₂ of the transitions between bands has a local peak of 6.1 at 6.0 eV. For light polarised along a, the ε₂ of the transitions between bands is already over 1 at 0.3 eV, the lowest energy that is looked at, so no onset is given. It is over 1 at the plasmon, so no clear window, in which it would stay under 1, opens there.", "At 633 nm, depending on the polarisation, it reflects 58% along a, 59% along b and 52% along c, a contrast of 7 points.", "Between 0.5 and 5 eV, a small sphere of it in water absorbs with its most prominent peak at 4.76 eV, where its cross-section for each volume is 90 μm² per μm³ and ε is −1.4 + 4.2i for the polarisation that absorbs most. The sphere's plasmon needs ε₁ near −3.5 and a small ε₂.", "From 4.94 eV to 6.81 eV, ε₁ is negative for one polarisation and positive for another, and that is the widest of several such stretches. But to count as hyperbolic it has to be larger in size than ε₂ in both, and no such range is 0.05 eV wide. Within that stretch it comes nearest at 5.54 eV, where ε is 0.46 + 6.0i along a, −1.1 + 4.1i along b and 1.1 + 4.1i along c.", "The remaining notes are on the crystal's structure and ground state.", "Another structure of this formula, one from Alexandria in space group P4/mmm, lies 71 meV per atom below the crystal."]}, "run_times": {"this_property": ["r²SCAN single point with independent-particle optics (4 atoms, 648 k-points, 324-point k-mesh for the optics, 69 bands, k·p interpolation between the k-points): 54 s on 4 vCPUs (Intel Xeon)."]}}